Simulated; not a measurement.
{"step": "SiH2N(CH3)2* → N(CH3)2* + SiH2*", "face": "NbSi₂(10-12)", "about": "Part of a network of reactions for the thermal atomic layer deposition of NbSi2 on itself. The slab was cut from the crystal at rev-vdW-DF2's lattice (a = 4.810, c = 6.607 Å), and is 7.6 Å thick, with its lowest 52% of atoms held and Si outermost. In rev-vdW-DF2 it had the lowest surface energy, by only 1 to 3%, of 24 endings of 6 low-index faces that aren't polar, each in its smallest cell, at chemical potentials midway between those of the film's equilibria with its two neighbouring solids. In rev-vdW-DF2's tests of this slab with Cl, CO and an adatom, a finer k-mesh than the energies' moved an energy of adsorption by up to 0.006 eV (0.5%), a wider cell (where the site was the same) by 0.01 eV (1.0%), and more held layers by 0.03 eV (2.5%), where the percentages are of those energies' mean size.", "method": "Plane-wave PAW DFT in our DFT code. rev-vdW-DF2 made the structures and vibrations, from starts that learned potentials proposed, and r²SCAN+rVV10, optB88-vdW and RPBE are single points on those structures. optB88-vdW is close kin to rev-vdW-DF2, so their agreement shows little, and RPBE has no dispersion, so it binds large fragments too weakly. A star marks what is adsorbed. Each fragment is alone in its cell on a clean face, where a film that grows is crowded and rough. Energies are electronic, with no zero-point energy unless they say so. The slab is Nb27Si60, with its lowest 45 atoms held, in a cell of 1.53 nm² by 25 Å, with a dipole correction. Its k-mesh is 2×2 shifted for structures and 3×3 shifted for energies, which are extrapolated from a Gaussian smearing of 0.2 eV. Each energy had a search for lower electronic states. rev-vdW-DF2's also tested for a magnet, and the other methods have spin only where it found one. Wavenumbers are with the slab held still, so by the reduced mass the stretch of a bond to one of its atoms is too low, by up to about half where that atom is much the lighter. Reactants and products are each at their lowest found, and apart, from runs that aren't among those timed here. Atoms count as bonded within 1.22 times the sum of their covalent radii plus 0.1 Å, and hollows of different stacking aren't told apart.", "search": "The learned potential PET-MAD began 18 scans and 40 guesses with the bonds half made, and refined the lowest, which it also tried at 24 other places. Another learned potential climbed from 32 copies of the lowest tops. DFT tried 4 of the lowest paths, and a lower one may exist. Moves between sites and conformers are taken to be faster than the step. One calculator jumped between all these structures, which is the likely cause of any warning on its trajectory's energy.", "known_errors": ["Against 15 barriers of small molecules on Ru, Rh, Ir and NiAl, derived from measurements (three are those of functionals that match molecular beams, one of them RPBE), the mean absolute error was 0.41 eV (46% of the mean size) in rev-vdW-DF2, 0.50 (55%) in r²SCAN+rVV10, 0.35 (39%) in optB88-vdW and 0.16 (18%) in RPBE. On average rev-vdW-DF2 put the 7 from the gas 0.56 eV (77%) too low, the 5 splittings on the surface 0.29 eV (31%) too low and the 3 recombinations 0.28 eV (22%) too high. In rev-vdW-DF2, 29 differences between them of over 0.2 eV (0.87 on average) were 58% off, and 86% had the right sign. So rev-vdW-DF2 missed our pass mark (0.2 eV and 25%, with differences under 50% off and 85% right in sign). RPBE met it. Trends between faces are barely tested. No measured case had a halogen, a precursor or a large ligand, or was on Mo or a silicide.", "A random 162 steps were searched again on PET-MAD alone, about three times as hard and from another seed. In rev-vdW-DF2 its top was over 0.1 eV lower (about 14% of a typical barrier) in 24, and that much higher in 11. Only 10 of the lower ones were converged saddles that lead to the products, and those were at most 0.5 eV lower.", "As a test of the program alone, VASP made r²SCAN+rVV10 single points on the same structures for 1099 steps of smaller fragments without spin. Its barriers differed from our DFT code's by a mean 0.004 eV (0.6% of their mean size), and by at most 0.03."], "outcome": "The top is a saddle that was converged on DFT's forces, with a negative curvature along its mode. DFT relaxations from its two sides gave the structures before and after it. Those could stop at 0.05 eV/Å, so either may be a shelf and no true minimum.", "top_above_the_reactants_eV": {"rev-vdW-DF2": 0.42, "r²SCAN+rVV10": 0.49, "optB88-vdW": 0.5, "RPBE": 0.53, "range": "0.11 eV, 23% of their mean size (0.08 eV without RPBE)"}, "reaction_energy_eV": {"rev-vdW-DF2": -0.23, "r²SCAN+rVV10": -0.2, "optB88-vdW": -0.09, "RPBE": -0.13, "range": "0.14 eV, 86% of their mean size (0.14 eV without RPBE)", "signs": "agree"}, "rates": {"about": "By transition-state theory, at kT/h over the highest in free energy of the top and the two sides, with no tunnelling, diffusion or count of equivalent paths. Where two fragments meet, a constant is per site, and is to be multiplied by both coverages. The adsorbate's atoms vibrate harmonically on a rigid slab, with imaginary modes and those under 50 cm⁻¹ raised to that, which understates the entropy of what is loosely bound.", "°C": [200, 300, 400], "forward": {"rev-vdW-DF2_zero_point_change_to_the_top_eV": -0.08, "rev-vdW-DF2_prefactor_over_the_top_at_300_°C_per_s": "7.4e+12", "log10_rate_constant_per_s": {"rev-vdW-DF2": [9.2, 9.9, 10.3], "r²SCAN+rVV10": [8.4, 9.3, 9.8], "optB88-vdW": [8.3, 9.1, 9.7], "RPBE": [8.0, 8.9, 9.5], "range": [1.2, 1.0, 0.8], "range_without_RPBE": [0.9, 0.8, 0.6]}}, "backward": {"rev-vdW-DF2_zero_point_change_to_the_top_eV": -0.03, "rev-vdW-DF2_prefactor_over_the_top_at_300_°C_per_s": "1.6e+13", "log10_rate_constant_per_s": {"rev-vdW-DF2": [6.6, 7.8, 8.6], "r²SCAN+rVV10": [6.2, 7.4, 8.3], "optB88-vdW": [7.1, 8.2, 9.0], "RPBE": [6.5, 7.7, 8.6], "range": [0.9, 0.8, 0.7], "range_without_RPBE": [0.9, 0.8, 0.7]}}}, "in_rev-vdW-DF2": {"apart": {"SiH2N(CH3)2*": "N to 1 Si; Si to 1 Nb and 1 Si", "N(CH3)2*": "N to 1 Nb and 1 Si", "SiH2*": "Si to 2 Nb and 2 Si; H to 1 Nb"}, "along_the_path": {"before": {"eV_against_the_top_on_the_structures_mesh": -0.3, "parting_N5–Si10_Å": 1.96, "bonded": "N to 1 Si; Si to 2 Nb and 1 Si; H to 1 Nb"}, "top": {"eV_against_the_top_on_the_structures_mesh": 0.0, "parting_N5–Si10_Å": 2.92, "bonded": "N to 1 Si; Si to 2 Nb and 1 Si; H to 1 Nb"}, "after": {"eV_against_the_top_on_the_structures_mesh": -0.01, "parting_N5–Si10_Å": 3.26, "bonded": "N to 1 Si; Si to 2 Nb and 1 Si; H to 1 Nb"}}, "at_the_top": {"bonds_to_the_slab_Å": {"N5–Si(s)": [1.78], "Si10–Si(s)": [2.53], "Si10–Nb(s)": [2.54, 2.65], "H11–Nb(s)": [1.92]}, "own_bonds_Å": {"C1–N5": 1.46, "N5–C6": 1.46, "Si10–H11": 1.65, "Si10–H12": 1.5}, "bader_charge_e": -0.93, "bader_charges_e": {"C1": 0.33, "N5": -1.4, "C6": 0.32, "Si10": 0.98}, "work_function_eV": {"clean": 4.98, "with_it": 4.47}, "d_band_centre_of_the_bonded_atoms_when_clean_eV": 0.62, "largest_move_of_a_slab_atom_Å": 0.17, "wavenumbers_cm-1": "35i 84 97 118 190 196 235 283 285 287 324 476 495 533 606 925 1030 1068 1113 1135 1224 1285 1382 1404 1409 1424 1431 1437 1451 2111 2872 2877 2933 2939 2963 3003", "structure_Å": "C1 0.00 0.00 2.13; H2 0.43 -0.15 3.14; H3 -1.07 0.25 2.24; H4 0.07 -0.95 1.58; N5 0.73 1.06 1.44; C6 0.71 2.30 2.21; H7 1.28 3.09 1.70; H8 1.16 2.13 3.21; H9 -0.32 2.67 2.36; Si10 3.61 0.78 1.05; H11 3.14 2.33 0.76; H12 3.53 0.96 2.54; Si(s) 0.88 1.14 -0.33; Nb(s) 3.29 2.23 -1.15; Nb(s) 4.67 -0.69 -0.73; Si(s) 5.76 1.68 0.08"}}, "run_times": ["a search for a fragment's poses with the learned potential PET-MAD (99 atoms): 512 s on 16 vCPUs (AMD EPYC).", "a search for a step's saddles with the learned potential PET-MAD (99 atoms): 446 s on 16 vCPUs (AMD EPYC).", "rev-vdW-DF2 search for a saddle and its ends in our DFT code, with the learned potential PET-MAD choosing the steps, 2 runs (99 atoms): 674 to 892 s each on 16 vCPUs (AMD EPYC, Intel Xeon).", "rev-vdW-DF2 relaxation of a slab in our DFT code (87 atoms): 33 s on 16 vCPUs (AMD EPYC).", "rev-vdW-DF2 single point on a slab in our DFT code, with a search for lower electronic states, 3 runs (87 to 99 atoms): 16 to 222 s each on 16 vCPUs (AMD EPYC).", "r²SCAN+rVV10 single point on a slab in our DFT code, with a search for lower electronic states, 2 runs (87 to 99 atoms): 89 to 194 s each on 16 vCPUs (AMD EPYC).", "optB88-vdW single point on a slab in our DFT code, with a search for lower electronic states, 2 runs (87 to 99 atoms): 45 to 48 s each on 16 vCPUs (AMD EPYC).", "RPBE single point on a slab in our DFT code, with a search for lower electronic states, 2 runs (87 to 99 atoms): 24 to 47 s each on 16 vCPUs (AMD EPYC).", "searches for saddles and their ends with a learned potential, and not DFT (99 atoms): 20 s on one shared H100.", "rev-vdW-DF2 force constants of an adsorbate by finite differences in our DFT code, 2 runs (99 atoms): 1,034 to 1,698 s each on 16 vCPUs (Intel Xeon)."]}